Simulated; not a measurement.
{"material": "amorphous C₇₀Si₃₀ at 2.770 g/cm³", "nominal_atomic_percent": {"C": 70.0, "Si": 30.0}, "how_its_cells_were_made": "Learned potentials (NEPs) cooled 6 melts of about 100 atoms (starting temperature 4100 to 4300 K) at 9.4 to 570 K/ps, at the stated density. Of several coolings of each, the amorphous one of lowest energy was annealed by the learned potential PET-MAD. The amorphous ones were 2 from NEP89 and 1 from the NEP fitted to PBEsol. VASP, in r²SCAN+rVV10 without spin, then relaxed each glass's atoms at 0 K. Springs hindered gas molecules from forming while it was hot. The density is an input. So fast a quench leaves far more dangling bonds than a real film has, and the composition may really crystallise or unmix.", "cell": "Number 1 of 3. One cell's values scatter about the glass's.", "atoms_in_the_cell": {"C": 70, "Si": 30}, "structure": {"method": "A learned potential's quench, last relaxed in r²SCAN+rVV10 by our DFT code.", "cubic_cell_side_angstrom": 10.03, "positions_angstrom": {"C": [[9.23, 1.98, 9.17], [1.99, 1.96, 7.44], [6.82, 4.1, 3.75], [1.4, 2.96, 8.45], [4.47, 0.39, 6.34], [4.67, 6.95, 7.94], [7.19, 6.39, 5.98], [7.0, 8.8, 5.2], [2.65, 3.98, 4.81], [6.48, 3.89, 2.31], [3.81, 0.9, 4.98], [3.29, 8.66, 9.15], [4.1, 4.43, 4.33], [0.13, 3.13, 9.07], [2.4, 3.79, 8.95], [1.68, 5.36, 2.86], [4.2, 4.92, 2.97], [3.27, 4.95, 0.84], [6.86, 9.7, 9.21], [0.83, 6.85, 0.22], [4.52, 1.6, 7.22], [7.75, 2.95, 4.36], [9.71, 9.57, 6.91], [1.5, 0.94, 4.51], [9.15, 0.18, 3.9], [2.16, 0.9, 1.11], [2.22, 4.73, 9.97], [7.68, 3.99, 1.5], [9.73, 7.39, 4.27], [4.46, 9.3, 9.54], [1.73, 3.87, 3.52], [2.34, 2.78, 2.7], [3.43, 7.47, 8.41], [4.51, 8.14, 3.43], [6.41, 7.53, 5.53], [2.56, 10.03, 4.47], [1.1, 7.63, 8.86], [9.88, 4.43, 9.62], [6.96, 6.51, 2.76], [2.17, 6.91, 8.08], [5.5, 3.97, 4.76], [9.03, 1.28, 1.86], [9.65, 7.56, 2.67], [7.01, 4.78, 8.48], [3.59, 1.07, 1.07], [5.7, 8.79, 9.04], [3.46, 5.02, 7.28], [3.61, 3.74, 8.1], [1.35, 9.8, 0.49], [1.83, 9.06, 9.19], [7.12, 9.7, 2.32], [7.08, 3.76, 7.29], [7.05, 0.59, 7.94], [4.61, 5.84, 6.97], [4.57, 4.38, 0.68], [0.28, 0.91, 3.76], [3.45, 2.34, 7.54], [4.58, 0.37, 0.43], [8.75, 4.63, 2.47], [9.7, 4.45, 5.48], [8.34, 0.38, 2.75], [5.07, 3.96, 1.99], [2.18, 5.7, 7.4], [4.87, 1.14, 3.87], [3.0, 5.3, 2.18], [5.86, 7.6, 8.34], [7.73, 5.37, 3.4], [0.19, 1.76, 2.57], [0.92, 5.3, 0.04], [1.55, 1.89, 1.97]], "Si": [[6.33, 0.18, 6.27], [6.19, 2.1, 4.84], [7.43, 6.63, 7.88], [6.4, 0.58, 0.75], [1.12, 8.17, 1.59], [2.71, 8.52, 3.34], [8.98, 8.95, 5.19], [2.46, 2.21, 5.47], [7.92, 7.88, 1.96], [4.09, 2.24, 2.44], [8.46, 3.19, 6.14], [5.22, 6.55, 2.98], [8.11, 5.06, 9.96], [1.52, 6.73, 4.33], [9.68, 3.47, 3.7], [3.19, 9.04, 6.24], [4.52, 7.24, 5.36], [1.49, 10.02, 7.48], [5.79, 9.48, 3.6], [8.67, 5.95, 4.92], [8.32, 8.73, 9.87], [6.13, 2.22, 7.96], [9.43, 7.99, 8.06], [8.77, 1.15, 7.49], [1.4, 5.04, 5.89], [7.96, 2.3, 0.64], [9.68, 0.47, 0.24], [5.32, 4.02, 9.15], [0.07, 5.85, 1.86], [6.07, 4.9, 6.25]]}}, "density": {"method": "It's an input.", "g_per_cm3": 2.77}, "pressure": {"method": "The static pressure at that density, in r²SCAN+rVV10 by our DFT code.", "known_error": "It was within 1.5 GPa of VASP's in 19 films. It depends on the quench, and isn't a prediction of a deposited film's stress.", "gpa": -0.9}, "thermal_conductivity": {"method": "Calculated by the harmonic theory of Allen and Feldman, in r²SCAN+rVV10 without spin, by our plane-wave PAW DFT code. That relaxed the cell's atoms again at its volume, to 0.003 eV/Å, and found its force constants by perturbation theory, at 500 eV and the k-point (¼, ¼, ¼). They were interpolated to 4×4×4 wavevectors. The long-ranged forces of the Born charges are left out in this cell, where the filled and empty levels at that k-point, which may be a defect's, lie within 0.5 eV, and the levels there are smeared by 0.05 eV. A mode's diffusivity sums its couplings to the others by the heat flux, and we gave that sum's delta function a Gaussian's standard deviation of 2 meV, which is four spacings of the lower half of the modes. The modes have Bose–Einstein statistics, and the structure is frozen at every temperature. Anharmonicity, the long free paths of sound waves, any electrons' heat and a film's interfaces are left out.", "known_error": "It failed its check, and can read far too low. For 17 films of silicon nitride, silicon and carbon at room temperature, it gave a median 0.7 of the measured value, and 0.4 to 1.0 for eight in ten. It told them apart no better than one constant does. Hydrogenated silicon came out at a third of the measured value, and a bulk diamond-like carbon at under a tenth. Three carbon films read 0.8 to 1.5 at room temperature, and 0.4 to 0.9 at 100 K.", "cautions": ["Some of these results are doubtful; see the notes after them."], "at_300_k_w_per_m_k": 1.19, "along_x_y_and_z_at_300_k_w_per_m_k": [1.48, 1.12, 0.973], "by_temperature_w_per_m_k": {"100 K": 0.445, "150 K": 0.724, "200 K": 0.934, "250 K": 1.08, "300 K": 1.19, "400 K": 1.33, "500 K": 1.41, "600 K": 1.46}, "notes_on_the_results": {"cautions": ["In this cell, halving or doubling the Gaussian changes the value at 100 K by 19%."]}}, "notes_on_the_results": {"remarks": ["3 of the 6 melts ended with crystallites or stacked layers, and are left out."]}, "run_times": ["r²SCAN+rVV10 relaxation, perturbation theory and Allen–Feldman sums in our DFT code (100 atoms): 395 s on 16 vCPUs (AMD EPYC)."]}